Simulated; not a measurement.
{"formula": "YAg2ScSe4", "space_group": "P2/m", "property": "electric field gradients and quadrupole couplings", "method": {"name": "r²SCAN", "program": "dft", "known_error": "In our tests on 74 crystals, 83 quadrupole couplings of various elements lay typically 10% from the measured ones, and within 25% four times in five, though small ones can be far off."}, "notes": ["The gradients are for atoms at rest. Vzz is the tensor's principal value of largest size. A coupling is the size of eQVzz/h, for the isotope's tabulated quadrupole moment Q (Stone, IAEA, INDC(NDS)-0833, 2021). A site's number counts its element's sites in the structure's order.", "The remaining notes are on the crystal's structure and ground state.", "r²SCAN puts Cu's and Ag's filled d levels too high, so such a compound's gap is typically 0.6 to 1.1 eV too narrow, and can close."], "caution": "Some of these results are doubtful; see the notes after them.", "structure": {"cell": {"a": 6.958, "b": 4.046, "c": 7.006, "beta": 110.24}, "sites": [["Ag", "1a", 0, 0, 0], ["Ag", "1f", 0, 0.5, 0.5], ["Y", "1e", 0.5, 0.5, 0], ["Sc", "1g", 0.5, 0, 0.5], ["Se", "2m", 0.2606, 0, 0.7401], ["Se", "2n", 0.2645, 0.5, 0.2625]], "relaxed_in": "r²SCAN", "starting_structure": "a calculated one from the Alexandria database"}, "values": {"sites": {"Ag1": {"Vzz_1e21_V_per_m2": 1.39, "asymmetry": 0.37}, "Ag2": {"Vzz_1e21_V_per_m2": -1.08, "asymmetry": 0.89}, "Y": {"Vzz_1e21_V_per_m2": 1.83, "asymmetry": 0.3}, "Sc": {"Vzz_1e21_V_per_m2": 0.62, "asymmetry": 0.67, "Vzz_axis": "at 85° to its shortest bond (to Se)", "isotope": "45Sc", "quadrupole_coupling_size_MHz": 3.31, "highest_NQR_line_MHz": 0.676}, "Se1": {"Vzz_1e21_V_per_m2": 3.2, "asymmetry": 0.1}, "Se2": {"Vzz_1e21_V_per_m2": -4.4, "asymmetry": 0.33}}}, "ground_state": {"method": "r²SCAN", "program": "dft", "energy_above_hull_meV_per_atom": 49, "magnetic_order": "none"}, "notes_on_the_results": {"notes": ["Where the asymmetry is near 1, Vzz's sign and axis say little."]}, "run_times": {"this_property": ["r²SCAN single point with electric field gradients (8 atoms, 224 k-points): 21 s on 4 vCPUs (AMD EPYC)."]}}